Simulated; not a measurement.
{"formula": "Ba3Eu2Si2N6", "space_group": "C2/c", "property": "relaxed structure and formation energy", "method": {"name": "r²SCAN", "program": "dft", "known_error": "On compounds other than oxides and halides in our tests, it missed measured formation enthalpies by 0.06 eV per atom and volumes by 1.6% on average. Its competing phases and elements may have used any of our builds. Put on one zero, their energies agreed within 0.13 meV per atom in nine of ten, but about one magnetic run in fifty ended in another state."}, "notes": ["A learned potential took the relaxation's first steps, and DFT finished it. No distortion of lower symmetry was looked for, except any that an order of spins or orbitals brings, so the crystal may be unstable against one.", "The hull is built from a list of measured and predicted phases of these elements, in the same method. Most of those were relaxed by a learned potential and then loosely by DFT, which in a few left the potential's cell as it was.", "A label such as Ba1 counts that element's sites, in the structure's order.", "Our list of phases has no other structure of this formula, so none was compared.", "r²SCAN can make the volume of a compound of divalent Eu 5% too small.", "r²SCAN can choose the wrong magnetic order, or give one to a crystal that really has none."], "values": {"formation_energy_eV_per_atom": -1.201, "energy_above_hull_meV_per_atom": 16, "cohesive_energy_eV_per_atom": 4.93, "band_gap_eV": 0.1, "gap_is_direct": false, "least_direct_gap_eV": 0.2, "density_g_per_cm3": 6.13, "volume_Å3_per_atom": 17.84, "magnetic_order": "ferromagnetic", "kind_of_order_is_decided_in_this_method": true, "net_moment_μB_per_formula_unit": 14.0, "dimensions_of_bonding": 3, "is_polar": false, "nearest_neighbours_Å": {"Si–N": 1.74, "Eu–N": 2.43, "Ba–N": 2.66}, "neighbours": {"Ba1": "6 N (2 at 2.66, 2 at 2.95 and 2 at 3.05 Å)", "Ba2": "7 N at 2.73 to 3.36 Å [1 more N at 3.67 Å]", "Eu": "5 N at 2.43 to 2.77 Å, 2 Si at 3.11 and 3.16 Å, 2 Ba at 3.45 and 3.50 Å and 1 Eu at 3.46 Å", "Si": "4 N at 1.74 to 1.82 Å, 1 Si at 2.49 Å and 2 Eu at 3.11 and 3.16 Å [SiN₄ tetrahedron, angles 93 to 115°]", "N1 and N2": "1 Si at 1.74 to 1.75 Å, 2 Eu at 2.43 to 2.58 Å and 3 Ba at 2.66 to 3.17 Å", "N3": "2 Si at 1.80 and 1.82 Å (87° apart), 1 Eu at 2.77 Å and 4 Ba at 2.89 to 3.36 Å"}, "shortest_distances_of_other_pairs_Å": {"Ba–Si": 3.4, "Ba–Ba": 3.5}, "lowest_mixture_of_other_formulas": [{"formula": "Eu2SiN3", "space_group": "Cmce", "share_of_atoms": 0.462, "formation_energy_eV_per_atom": -1.427, "structure_is_from": "the Materials Project"}, {"formula": "BaSiN2", "space_group": "Cmce", "share_of_atoms": 0.308, "formation_energy_eV_per_atom": -1.372, "structure_is_from": "the Materials Project"}, {"formula": "Ba2N", "space_group": "R-3m", "share_of_atoms": 0.231, "formation_energy_eV_per_atom": -0.59, "structure_is_from": "the Materials Project"}], "energy_above_that_mixture_meV_per_atom": 16}, "structure": {"cell": {"a": 10.162, "b": 6.914, "c": 13.482, "beta": 101.71}, "sites": [["Ba", "4e", 0, 0.0962, 0.25], ["Ba", "8f", 0.0622, 0.2346, 0.9945], ["Eu", "8f", 0.1544, 0.4372, 0.7149], ["Si", "8f", 0.222, 0.3526, 0.4229], ["N", "8f", 0.0655, 0.4511, 0.3721], ["N", "8f", 0.1633, 0.0964, 0.654], ["N", "8f", 0.2135, 0.0939, 0.4454]], "relaxed_in": "r²SCAN", "before_relaxation": {"source": "a guess, made by putting other elements into another crystal's structure, and relaxing or resizing it with learned potentials", "space_group": "C2/c", "cell": {"a": 10.152, "b": 6.913, "c": 13.479, "beta": 101.8}, "sites": [["Ba", "4e", 0, 0.0985, 0.25], ["Ba", "8f", 0.0622, 0.2362, 0.9933], ["Eu", "8f", 0.1548, 0.4342, 0.7158], ["Si", "8f", 0.2213, 0.3529, 0.4232], ["N", "8f", 0.0639, 0.4495, 0.372], ["N", "8f", 0.1651, 0.0943, 0.6544], ["N", "8f", 0.2153, 0.0932, 0.4449]]}}, "notes_on_the_results": {"notes": ["Through its 6 N, Ba1 shares faces with 2 Ba, edges with 2 Ba, 4 Eu and 2 Si, and corners with 4 Ba (Ba–N–Ba 123 to 165°), 2 Eu and 4 Si. Through its 7 N, Ba2 shares faces with 2 Ba, edges with 3 Ba, 2 Eu and 4 Si, and corners with 4 Ba, 7 Eu and 2 Si. Through its 5 N, Eu shares edges with 4 Ba, 1 Eu and 2 Si, and corners with 8 Ba, 2 Eu (Eu–N–Eu 104°) and 2 Si. Through its 4 N, Si shares edges with 5 Ba, 2 Eu and 1 Si, and corners with 4 Ba and 2 Eu.", "The formation energy is relative to bcc Ba, distorted bcc Eu (antiferromagnetic in r²SCAN), diamond Si and N₂ molecules.", "The relaxed crystal is itself among the listed phases, one built by analogy with a form of Ba₃Ca₂Si₂N₆.", "The band gap is indirect, from the zone-boundary point k = (1, 0, 0) to Γ. Both edges of the gap belong to the majority spin. The least direct gap within one spin lies at Γ. r²SCAN puts europium's filled 4f states too high, so the real gap may be much wider than r²SCAN's. Here k is in the reciprocal axes of the conventional cell."]}, "run_times": {"relaxation_and_ground_state": ["The learned potential PET-OMat, first guess at the structure, which DFT may not use (26 atoms): 9 s on 4 vCPUs (AMD EPYC).", "r²SCAN single point, 20 runs (spin-polarised): from 16 s (26 atoms, 42 k-points, light settings) to 3.2 min (104 atoms, 32 k-points, light settings) on 16 vCPUs, summing to 16 min.", "r²SCAN relaxation (26 atoms, 42 k-points, spin-polarised, 6 steps): 68 s on 16 vCPUs (Intel Xeon).", "r²SCAN single point with band energies, 2 runs (26 atoms, 100 k-points, spin-polarised): 48 s (bands at 10 k-points) and 54 s (bands at 106 k-points) on 16 vCPUs.", "Together these used 5.0 vCPU-hours."]}}